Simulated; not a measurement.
{"material": "amorphous Al₆₅Si₁₃Hf₁₂Sr₁₀ oxide", "nominal_atomic_percent": {"Al": 25.24, "Hf": 4.66, "O": 61.17, "Si": 5.05, "Sr": 3.88}, "how_its_cells_were_made": "The learned potential PET-MAD-S 1.6 cooled 6 melts of about 103 atoms (starting temperature 3200 to 3800 K) at 69 to 83 K/ps, with its pressure corrected to DFT's, to 45% of their starting temperature, and then to 300 K in a few ps. VASP, in r²SCAN+rVV10 without spin, then relaxed each glass's atoms and volume at 0 K. Springs kept the hot anions from pairing. So fast a quench leaves more disorder than a real glass has, and the composition may really crystallise or unmix.", "cell": "Number 5 of 6. One cell's values scatter about the glass's.", "atoms_in_the_cell": {"Al": 26, "Hf": 5, "O": 63, "Si": 5, "Sr": 4}, "structure": {"method": "A learned potential's quench, last relaxed in r²SCAN+rVV10 by our DFT code.", "cubic_cell_side_angstrom": 10.751, "positions_angstrom": {"Al": [[7.49, 1.99, 6.32], [5.14, 0.86, 7.21], [6.47, 8.18, 7.96], [3.97, 8.58, 6.17], [4.82, 4.1, 10.73], [4.41, 6.26, 8.29], [10.13, 2.75, 10.57], [3.17, 9.8, 8.14], [4.32, 5.76, 4.86], [9.83, 10.66, 6.01], [9.43, 6.28, 4.56], [4.71, 3.56, 6.08], [7.84, 6.52, 2.39], [7.51, 4.45, 4.96], [7.24, 3.1, 9.17], [7.17, 10.05, 5.26], [3.66, 0.24, 2.16], [6.5, 7.46, 4.84], [7.42, 5.72, 9.69], [0.95, 9.55, 3.33], [0.57, 8.42, 6.27], [9.61, 8.5, 8.61], [9.1, 9.12, 1.16], [0.5, 1.03, 8.19], [7.28, 0.5, 1.16], [1.29, 6.54, 3.72]], "Hf": [[9.52, 1.04, 3.01], [0.4, 3.8, 2.45], [0.02, 3.42, 5.73], [10.26, 6.42, 0.56], [8.2, 0.34, 9.04]], "O": [[8.69, 10.71, 4.61], [1.88, 3.32, 6.06], [2.63, 6.39, 8.11], [6.31, 0.71, 5.84], [7.26, 9.51, 1.66], [9.72, 9.07, 6.81], [6.89, 8.55, 6.29], [10.53, 4.58, 7.48], [10.15, 10.56, 8.89], [6.13, 7.24, 2.27], [0.59, 2.28, 9.41], [10.32, 4.36, 0.45], [10.48, 2.02, 1.4], [4.64, 8.14, 7.81], [8.4, 5.07, 3.4], [7.76, 1.53, 2.43], [0.46, 7.79, 8.1], [4.62, 0.12, 8.83], [3.43, 0.49, 0.42], [0.09, 1.36, 6.51], [8.67, 3.0, 5.42], [2.3, 8.7, 6.58], [2.91, 5.97, 3.86], [2.12, 0.03, 2.89], [8.97, 6.65, 8.62], [4.55, 4.2, 1.71], [2.54, 8.76, 9.48], [4.6, 9.47, 2.02], [4.66, 7.53, 5.04], [8.1, 6.08, 0.51], [0.51, 9.94, 5.01], [6.1, 0.94, 10.74], [6.25, 9.23, 4.01], [8.03, 4.46, 8.38], [0.18, 7.21, 5.01], [4.24, 2.63, 9.94], [0.08, 4.91, 4.29], [8.62, 5.62, 6.06], [6.17, 5.68, 4.73], [6.66, 1.8, 8.14], [7.69, 9.13, 8.82], [4.12, 5.45, 9.9], [10.29, 10.03, 2.26], [8.53, 0.68, 7.06], [1.3, 6.65, 10.37], [6.25, 6.58, 8.68], [2.05, 0.35, 8.19], [2.27, 3.35, 2.54], [1.64, 8.07, 2.85], [8.72, 10.72, 0.28], [9.91, 8.39, 10.46], [6.49, 4.2, 10.25], [4.36, 5.19, 6.71], [8.11, 7.4, 4.12], [4.11, 2.22, 6.94], [6.43, 3.42, 5.98], [4.26, 3.84, 4.37], [9.33, 7.54, 2.01], [8.6, 2.26, 9.85], [0.02, 2.32, 3.91], [4.14, 10.29, 6.5], [4.32, 1.7, 2.85], [0.72, 5.82, 2.12]], "Si": [[6.0, 8.85, 2.46], [9.14, 5.37, 7.6], [1.76, 7.39, 9.0], [3.88, 3.27, 2.86], [4.56, 1.07, 10.18]], "Sr": [[2.32, 3.88, 8.37], [2.38, 1.04, 5.38], [3.29, 6.77, 1.43], [1.08, 10.53, 0.11]]}}, "density": {"method": "The volume that VASP's r²SCAN+rVV10 gave after the learned potential's quench.", "known_error": "It was 4% from the measured density (root mean square) in 45 oxide glasses and dense films.", "g_per_cm3": 4.13}, "thermal_conductivity": {"method": "Calculated by the harmonic theory of Allen and Feldman, in r²SCAN+rVV10 without spin, by our plane-wave PAW DFT code. That relaxed the cell's atoms again at its volume, to 0.003 eV/Å, and found its force constants by perturbation theory, at 500 eV and Γ. They were interpolated to 4×4×4 wavevectors, with the long-ranged forces of the Born charges. A mode's diffusivity sums its couplings to the others by the heat flux, and we gave that sum's delta function a Gaussian's standard deviation of 1.4 meV, which is four spacings of the lower half of the modes. The modes have Bose–Einstein statistics, and the structure is frozen at every temperature. Anharmonicity, the long free paths of sound waves, any electrons' heat and a film's interfaces are left out.", "known_error": "It usually reads low, and it failed its check on films. For about 55 bulk oxide glasses at room temperature, it gave a median 0.8 of the measured value, and 0.65 to 1.1 for eight in ten. About a quarter of those were measured as diffusivities, which we multiplied by our own heat capacities. For 19 oxide and nitride films the median was 0.8 too, but that range was 0.5 to 1.6, and it predicted the changes between one laboratory's films no better than assuming none. In–Zn and In–Ga–Zn oxides read 0.45 to 0.75, and no oxide of Hf or Zr could be checked. Other temperatures are nearly unchecked, and the cold values can be much lower still, as Si₃N₄'s was at 100 K.", "at_300_k_w_per_m_k": 0.974, "along_x_y_and_z_at_300_k_w_per_m_k": [0.98, 1.07, 0.875], "by_temperature_w_per_m_k": {"100 K": 0.403, "150 K": 0.61, "200 K": 0.769, "250 K": 0.887, "300 K": 0.974, "400 K": 1.09, "500 K": 1.15, "600 K": 1.19}}, "dielectric_response": {"method": "Perturbation theory in r²SCAN+rVV10 by our DFT code, on a shifted 2×2×2 mesh, with the ions' part from the harmonic modes at Γ. One soft mode can dominate that part in a cell.", "known_error": "These weren't themselves checked against measurements. In 356 oxide cells both constants were a median 2% above those of a method in VASP, whose static constant erred by about 25% against measured oxides. That one was 1.6 to 1.8 times too high for five of nine films with much La or Zr, and only 0.4 to 0.6 of the four highest measured constants, those of Nb₂O₅, SrTa₂O₆, LaLuO₃ and a bismuth borate.", "electronic_dielectric_constant": 2.93, "static_dielectric_constant": 10.1, "mean_born_charges_e": {"Al": 2.77, "Hf": 4.35, "O": -1.9, "Si": 3.26, "Sr": 2.5}}, "run_times": ["r²SCAN+rVV10 relaxation, perturbation theory with a field and Allen–Feldman sums in our DFT code (103 atoms): 465 s on 16 vCPUs (AMD EPYC)."]}